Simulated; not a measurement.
{"film": "amorphous Ga–Zn oxide (Ga:Zn = 5:1)", "defect": "an oxygen vacancy", "method": "Plane-wave PAW DFT in VASP 6.6.1, with the potentials In_d, Ga_d_GW, Zn, O and H, at 450 eV, in a periodic amorphous cell of about 72 metal atoms, made self-consistent at the one k-point (¼, ¼, ¼). Each run begins with a rough one in PBEsol, which in a charged cell gives a BRMIX warning, as it starts from neutral atoms. Every run is a single point at a structure that r²SCAN relaxed in our DFT code, in a cell that a learned potential had quenched. A defect's structure is a minimum from a search about one site. It needn't be the lowest there, nor its charge the stable one. The cell has one defect for about 100 O, and a uniform background cancels any charge. Its O are matched to the perfect film's by the least movement, which also names any vacant site, and a distance from the defect is from the nearest of that site and its H. r²SCAN and LAK are meta-GGAs, and HSE06 is a screened hybrid. A quadrupole coupling, as NMR sees it, is C_Q = eQV_zz/h, where V_zz is the largest principal value in size of the electric field gradient at the nucleus, with the atoms at rest and no spin. η is that tensor's asymmetry, from 0 to 1, and near 1 the sign of C_Q means little. Q is 2.85783 for ²H, −25.58 for ¹⁷O, 772 for ¹¹⁵In, 107 for ⁷¹Ga and 122 for ⁶⁷Zn, in mb (Pyykkö, Mol. Phys. 116, 1328, 2018), the last good to 8%. The cores are frozen, so their polarisation is left out. The atoms described are any H, any hydroxyl's O, the nearest metal to any H on metal and, where electrons are trapped, the nearby metal or pair of metals whose spheres gain most s electrons in r²SCAN. Beside an H, those must also match the metals that hold the electrons in our DFT code. If that leaves no O or no metal, the most changed one is added, which is that within 4 Å whose 1s level the defect moves most, up or down. In, Ga and Zn count as bonded to O within 2.65, 2.35 and 2.5 Å, and to H within 2.45, 2.2 and 2.25, and H to O within 1.3.", "film's_making": "The film is modelled by 8 cubic, periodic and stoichiometric cells of 174 atoms, with no surface and no hydrogen of their own. A learned potential cooled each from a melt, at 10 K/ps from 1,900 to 700 K, at no pressure. r²SCAN relaxed the cells to zero pressure, though a cube keeps a shear stress of about 1 GPa, and aged them: it put a vacancy (neutral, and +2) or a proton at each O, or a hydride beside each metal atom, relaxed, undid that and relaxed again, and kept any form that was over 0.04 eV lower with no O–O or metal–metal bond. A wider search can still find lower ones. A sputtered or ALD film isn't made so, and its structure may differ.", "known_errors": "Against PySCF's r²SCAN with all electrons in 11 small molecules, the gradients at In, Ga and Zn were on average 10 to 12% too small with the usual potentials, and 2 to 4% with semicore ones, which free the next s and p shells. With either they were about 4% too small at O, and 3% too large at H. In four cells of amorphous InGaZnO₄, semicore potentials raised In's by 10%, Ga's by 9% and Zn's by 4%. No value here is corrected for that. In five defects' cells with the usual potentials, a cutoff of 600 eV or four k-points moved an element's in r²SCAN by under 1% on average. No larger cell was tried, and no second code has repeated a film.", "lab_check": "Against seven measured couplings of Zn, Ga and O in crystalline oxides and hydroxides, r²SCAN's median miss was 20%, which misses our bar of 15%, LAK's 20% and HSE06's 18%. r²SCAN's were 20 to 26% too small at three Ga, 43% at the one Zn, and up to 17% too large at three O. With semicore potentials, which we tried afterwards, its median miss was 18%. We found none at In or H, or in a film.", "series": "Quadrupole couplings: oxygen vacancies in amorphous Ga–Zn oxide (Ga:Zn = 5:1)", "cell": {"name": "cell 5, site 145", "atoms_with_no_defect": "Ga60 Zn12 O102", "side_Å": 12.83, "film's_density_g/cm³": 5.2}, "charge": "+2", "metals_about_the_vacant_site_in_the_perfect_film": "Ga3", "atoms_within_4_Å_of_the_defect_or_described_below,_by_their_numbers_in_this_cell,_xyz_in_Å": "the vacant site: 0.00 0.00 0.00; O 112: 1.75 -0.30 0.36; Ga 37: 0.88 1.24 1.01; O 125: -0.31 2.06 -0.12; O 167: -0.34 0.60 2.27; Ga 44: -0.95 1.45 -1.69; Ga 54: 1.27 -1.73 1.44; Ga 22: -1.70 -0.58 2.29; O 78: 0.00 0.45 -2.98; O 148: -0.63 -2.23 2.08; O 134: 0.59 -2.52 -1.84; Ga 19: 1.08 -1.10 -2.92; O 143: 2.53 1.95 -0.90; Ga 15: 3.19 0.26 -0.90; O 154: -2.06 -2.62 -0.37; O 75: -3.16 -0.51 1.23; O 113: -2.67 1.10 -2.19; O 129: 2.10 2.40 1.75; O 160: 1.54 -3.32 0.65; O 137: 2.77 -0.66 -2.43; Ga 28: -1.22 -2.99 -1.94; O 86: 1.74 -1.30 3.15; O 108: -1.89 -1.57 -2.97; Ga 9: -1.46 3.58 0.70", "about_this_form": ["A wider search in r²SCAN has since found a lower form at this site and charge.", "The film doesn't go back once this defect is undone, so its changes include a lasting rearrangement."], "nuclei": [{"nucleus": "¹⁷O of atom 112", "is": "the most changed O within 4 Å", "neighbours_(and_how_many_O_each_metal_has)": "Ga at 1.86 Å (4 O), Ga at 1.89 Å (4 O), Ga at 1.98 Å (4 O)", "from_the_defect_Å": 1.81, "in_the_perfect_film": "Ga at 1.83 Å (4 O), Ga at 1.84 Å (4 O), Ga at 1.91 Å (4 O)", "moved_from_there_Å": 1.2, "in_the_perfect_film_in_r²SCAN": {"C_Q_MHz": 5.52, "η": 0.34}, "C_Q_MHz": {"r²SCAN": 5.74, "LAK": 5.35, "HSE06": 5.96}, "η": {"r²SCAN": 0.39, "LAK": 0.4, "HSE06": 0.38}}, {"nucleus": "⁷¹Ga of atom 15", "is": "the most changed metal within 4 Å", "neighbours": "O at 1.81, 1.83, 1.90 and 1.98 Å; nearest metal Ga at 3.16 Å", "from_the_defect_Å": 3.32, "in_the_perfect_film": "O at 1.81, 1.83, 1.83 and 1.87 Å; nearest metal Zn at 3.03 Å", "moved_from_there_Å": 0.36, "in_the_perfect_film_in_r²SCAN": {"C_Q_MHz": -7.0, "η": 0.9}, "C_Q_MHz": {"r²SCAN": 18.9, "LAK": 19.1, "HSE06": 19.8}, "η": {"r²SCAN": 0.83, "LAK": 0.82, "HSE06": 0.83}}], "other_atoms_within_4_Å": {"columns": "the atom (and its neighbours), its distance from the defect in Å, C_Q in MHz in the perfect film in r²SCAN, the same here in r²SCAN, LAK and HSE06, and η here in r²SCAN", "rows": ["Ga 37 (4 O, was 5 O) 1.82 22.4 10.7 10.7 10.8 0.92", "O 125 (Ga3, was Ga3Zn) 2.09 2.11 6.08 5.77 6.23 0.37", "O 167 (Ga2Zn) 2.37 -5.31 5.94 5.59 6.09 0.77", "Ga 44 (4 O, was 5 O) 2.42 -20.2 -23.1 -23.1 -24.2 0.86", "Ga 54 (4 O) 2.59 -30.2 33.8 34.0 35.1 0.70", "Ga 22 (4 O) 2.91 18.5 25.4 25.6 26.4 0.73", "O 78 (Ga3) 3.01 6.30 6.95 6.63 7.09 0.34", "O 148 (Ga4, was Ga3) 3.12 4.43 1.33 1.28 1.35 0.97", "O 134 (Ga3) 3.18 3.35 5.82 5.42 6.03 0.16", "Ga 19 (4 O) 3.30 12.6 18.7 18.6 19.3 0.37", "O 143 (Ga2Zn) 3.32 5.23 4.54 4.26 4.65 0.77", "O 154 (Ga3) 3.36 5.76 5.47 5.04 5.67 0.44", "O 75 (Ga3) 3.43 5.01 5.19 4.88 5.37 0.49", "O 113 (Ga2Zn) 3.62 5.48 5.35 5.03 5.51 0.62", "O 129 (Ga3) 3.64 6.07 6.02 5.60 6.26 0.31", "O 160 (Ga2Zn) 3.72 5.09 5.24 4.86 5.43 0.61", "O 137 (Ga2Zn) 3.74 4.86 5.51 5.08 5.71 0.70", "Ga 28 (4 O) 3.77 18.1 19.4 19.6 20.0 0.87", "O 86 (Ga2, was Ga3) 3.83 4.39 5.68 5.37 5.84 0.82", "O 108 (Ga3) 3.85 6.23 5.95 5.62 6.10 0.37", "Ga 9 (5 O) 3.93 -8.0 -27.8 -28.0 -29.0 0.60"]}, "run_times": ["r²SCAN ground state, with core levels and field gradients, in VASP, 2 runs (173 to 174 atoms): 496 to 636 s each on 16 vCPUs (AMD EPYC, Intel Xeon).", "LAK ground state, with core levels and field gradients, in VASP (173 atoms): 699 s on 16 vCPUs (AMD EPYC).", "HSE06 ground state, with core levels and field gradients, in VASP (173 atoms): 3,342 s on 16 vCPUs (Intel Xeon)."]}